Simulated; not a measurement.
{"formula": "CsSnSbSe3", "space_group": "P2_1/m", "property": "relaxed structure and formation energy", "method": {"name": "r²SCAN+rVV10", "program": "dft"}, "notes": ["A learned potential took the relaxation's first steps, and DFT finished it. No distortion of lower symmetry was looked for, except any that an order of spins or orbitals brings, so the crystal may be unstable against one.", "The values with spin–orbit coupling rest on a further run, with no atom moved. All the others leave it out.", "The hull is built from a list of measured and predicted phases of these elements, in the same method. Most of those were relaxed by a learned potential and then loosely by DFT, which in a few left the potential's cell as it was.", "A label such as Se1 counts that element's sites, in the structure's order.", "Our list of phases has no other structure of this formula, so none was compared.", "Without spin–orbit coupling, a narrow gap in r²SCAN+rVV10 of a compound of Sb, Te, Hg or Tl can be too wide as well as too narrow."], "structure": {"cell": {"a": 9.107, "b": 4.143, "c": 11.613, "beta": 112.19}, "sites": [["Cs", "2e", 0.2218, 0.25, 0.2625], ["Sn", "2e", 0.1413, 0.25, 0.5541], ["Sb", "2e", 0.6266, 0.25, 0.1499], ["Se", "2e", 0.1353, 0.25, 0.7824], ["Se", "2e", 0.6143, 0.25, 0.9143], ["Se", "2e", 0.6505, 0.25, 0.4225]], "relaxed_in": "r²SCAN+rVV10", "before_relaxation": {"source": "a calculated one from the Alexandria database", "space_group": "P2_1/m", "cell": {"a": 9.31, "b": 4.218, "c": 11.811, "beta": 111.64}, "sites": [["Cs", "2e", 0.2263, 0.25, 0.2668], ["Sn", "2e", 0.1408, 0.25, 0.563], ["Sb", "2e", 0.6295, 0.25, 0.1475], ["Se", "2e", 0.1336, 0.25, 0.7891], ["Se", "2e", 0.6012, 0.25, 0.9057], ["Se", "2e", 0.6533, 0.25, 0.4117]]}}, "values": {"formation_energy_eV_per_atom": -0.684, "energy_above_hull_meV_per_atom": 42, "cohesive_energy_eV_per_atom": 3.21, "band_gap_eV": 0.92, "gap_is_direct": false, "least_direct_gap_eV": 1.0, "density_g_per_cm3": 5.0, "volume_Å3_per_atom": 33.81, "magnetic_order": "none", "formation_energy_with_spin_orbit_eV_per_atom": -0.677, "band_gap_with_spin_orbit_eV": 0.85, "least_direct_gap_with_spin_orbit_eV": 0.94, "dimensions_of_bonding": 3, "is_polar": false, "nearest_neighbours_Å": {"Sn–Se": 2.67, "Sb–Se": 2.7, "Cs–Se": 3.61}, "neighbours": {"Cs": "7 Se at 3.61 to 3.98 Å and 1 Sn at 3.73 Å", "Sn": "3 Se (1 at 2.67 and 2 at 2.75 Å) and 2 Sn at 3.17 Å [SnSe₃, with angles of 98 and 100°]", "Sb": "6 Se at 2.70 to 3.09 Å [SbSe₆ octahedron, uneven bonds]", "Se1": "1 Sn at 2.67 Å, 2 Sb at 2.89 Å and 2 Cs at 3.72 Å", "Se2": "3 Sb (1 at 2.70 and 2 at 2.90 Å) and 2 Cs at 3.61 Å", "Se3": "2 Sn at 2.75 Å (98° apart), 1 Sb at 3.09 Å and 3 Cs (1 at 3.64 and 2 at 3.98 Å)"}, "shortest_distances_of_other_pairs_Å": {"Sn–Sb": 3.88, "Sb–Sb": 3.96}, "lowest_mixture_of_other_formulas": [{"formula": "Cs3Sb5Se9", "space_group": "C2/m", "share_of_atoms": 0.472, "formation_energy_eV_per_atom": -0.692, "structure_is_from": "the Materials Project"}, {"formula": "CsSnSe2", "space_group": "Pnma", "share_of_atoms": 0.333, "formation_energy_eV_per_atom": -0.961, "structure_is_from": "Alexandria"}, {"formula": "SnSe", "space_group": "Pnma", "share_of_atoms": 0.167, "formation_energy_eV_per_atom": -0.478, "structure_is_from": "the Materials Project"}, {"formula": "Sb", "share_of_atoms": 0.028}], "energy_above_that_mixture_meV_per_atom": 42}, "notes_on_the_results": {"notes": ["Through its 3 Se, Sn shares edges with 2 Sb, and corners with 2 Sn (Sn–Se–Sn 98°). Through its 6 Se, Sb shares edges with 2 Sn and 4 Sb. That count leaves out Cs.", "The formation energy is relative to bcc Cs, grey Sn, rhombohedral Sb and trigonal Se.", "No moments survive from a start with parallel spins.", "The band gap is indirect, from a point near k = (0.03, 0.07, −0.05) to a point near k = (0.32, 0, −0.53). The least direct gap lies at a point near k = (0.07, 0, −0.27). Here k is in the reciprocal axes of the conventional cell."], "on_the_method": {"known_error": "On compounds with a large volume per atom in our tests, it missed measured formation enthalpies by 0.06 eV per atom and volumes by 1.7% on average. Its competing phases and elements may have used any of our builds. Put on one zero, their energies agreed within 0.13 meV per atom in nine of ten, but about one magnetic run in fifty ended in another state."}}, "run_times": {"relaxation_and_ground_state": ["The learned potential PET-MAD, first guess at the structure, which DFT may not use (12 atoms): 9 s on 4 vCPUs (AMD EPYC).", "r²SCAN+rVV10 single point, 2 runs (12 atoms): 28 s (36 k-points) and 45 s (30 k-points, spin-polarised) on 4 vCPUs (Intel Xeon).", "r²SCAN+rVV10 single point (12 atoms, 120 k-points): 18 s on 16 vCPUs (Intel Xeon).", "r²SCAN+rVV10 relaxation (12 atoms, 30 k-points, 10 steps): 21 s on 16 vCPUs (Intel Xeon).", "r²SCAN+rVV10 single point with band energies, 3 runs (12 atoms, 60 k-points): from 9 s (bands at 53 k-points) to 17 s (bands at 26 k-points) on 16 vCPUs, summing to 36 s.", "r²SCAN+rVV10+SOC single point with band energies (12 atoms, 36 k-points, bands at 17 k-points): 35 s on 16 vCPUs (Intel Xeon).", "Together these used 35 vCPU-minutes."]}}